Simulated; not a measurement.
{"formula": "Ti2Ni3Ir3", "space_group": "Pmmm", "property": "electric field gradients and quadrupole couplings", "method": {"name": "r²SCAN", "program": "our DFT code", "known_error": "These runs use our DFT code's usual PAW data, as the ground state did."}, "notes": ["The gradients are for atoms at rest. Vzz is the tensor's principal value of largest size. A coupling is the size of eQVzz/h, for the isotope's tabulated quadrupole moment Q (Stone, IAEA, INDC(NDS)-0833, 2021). A site's number counts its element's sites in the structure's order.", "Spin–orbit coupling is left out, which can move the gradients at and beside Ir. In our tests it moved some heavy elements' by next to nothing, and Bi's in Bi₂Se₃ by over half.", "The gradients are those of the magnetic state, whose order, uneven filling of the orbitals or slight distortion can give a site a gradient or an asymmetry that the structure's symmetry forbids. Where it makes a site's atoms differ, the largest is given. An NQR line leaves out the hyperfine field of that order, which would split it."], "caution": "Some of these results are doubtful; see the notes after them.", "values": {"sites": {"Ti": {"Vzz_1e21_V_per_m2": 1.47, "asymmetry": 0.79, "isotope": "49Ti", "quadrupole_coupling_size_MHz": 8.8, "highest_NQR_line_MHz": 1.76}, "Ni1": {"Vzz_1e21_V_per_m2": 1.68, "asymmetry": 0.83, "isotope": "61Ni", "quadrupole_coupling_size_MHz": 6.57, "highest_NQR_line_MHz": 3.65}, "Ni2": {"Vzz_1e21_V_per_m2": -2.05, "asymmetry": 0.5, "isotope": "61Ni", "quadrupole_coupling_size_MHz": 8.02, "highest_NQR_line_MHz": 4.17}, "Ni3": {"Vzz_1e21_V_per_m2": -0.53, "asymmetry": 0.73, "isotope": "61Ni", "quadrupole_coupling_size_MHz": 2.06, "highest_NQR_line_MHz": 1.12}, "Ir1": {"Vzz_1e21_V_per_m2": 13.4, "asymmetry": 0.07, "Vzz_axis": "along a", "isotope": "191Ir", "quadrupole_coupling_size_MHz": 265, "highest_NQR_line_MHz": 133}, "Ir2": {"Vzz_1e21_V_per_m2": 10.3, "asymmetry": 0.94, "Vzz_axis": "along a", "isotope": "191Ir", "quadrupole_coupling_size_MHz": 203, "highest_NQR_line_MHz": 115}}}, "structure": {"cell": {"a": 3.636, "b": 3.762, "c": 7.576}, "sites": [["Ti", "2q", 0, 0, 0.2477], ["Ni", "1b", 0.5, 0, 0], ["Ni", "1e", 0, 0.5, 0], ["Ni", "1g", 0, 0.5, 0.5], ["Ir", "1d", 0.5, 0, 0.5], ["Ir", "2t", 0.5, 0.5, 0.2409]], "relaxed_in": "r²SCAN", "starting_structure": "a calculated one from the Alexandria database"}, "ground_state": {"method": "r²SCAN", "program": "our DFT code", "energy_above_hull_meV_per_atom": 12, "magnetic_order": "ferromagnetic"}, "notes_on_the_results": {"notes": ["By Löwdin's projections in our DFT code, Ir1's d orbitals hold 7.99 electrons, and dxy + dx²−y² − (dxz + dyz)/2 − dz² is −0.05, with z along the axis of Vzz; Ir2's d orbitals hold 8.04 electrons, and dxy + dx²−y² − (dxz + dyz)/2 − dz² is −0.04, with z along the axis of Vzz. These counts move charge from anions to cations, so they compare only between sites with like neighbours, and to about 0.03 electron. A positive imbalance makes Vzz more positive, but uneven p orbitals, which aren't counted, often outweigh it.", "The gradient at Ir1 and Ir2 is less sure than the known error says.", "The gradient at Ni1, Ni2 and Ni3 is less sure than the known error says. In our repeats of gradients over 0.3 × 10²¹ V/m² that passed our other checks, our DFT code's and VASP's sizes differed by over a quarter at 17 of 48 sites of Ni, against 4% of the sites of most other elements.", "At Ti, Ni1, Ni2 and Ni3, a coarser mesh of k-points may change the gradient by up to a quarter, or by 0.04 × 10²¹ V/m² where it is small.", "Where the asymmetry is near 1, Vzz's sign and axis say little.", "The remaining notes are on the crystal's structure and ground state.", "DFT often gives a metal weak moments that the real one lacks, so this one's may not be real."]}, "run_times": {"this_property": ["Our DFT code, r²SCAN single point with electric field gradients (8 atoms, 3,808 k-points, spin-polarised): 66 s on 16 vCPUs (Intel Xeon).", "Our DFT code, r²SCAN single point with electric field gradients on a coarser k-mesh as a check (8 atoms, 1,764 k-points, spin-polarised): 34 s on 16 vCPUs (Intel Xeon).", "Our DFT code, r²SCAN single point (8 atoms, 880 k-points, spin-polarised): 48 s on 16 vCPUs (AMD EPYC).", "Together these used 39 vCPU-minutes."]}}